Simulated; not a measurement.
{"material": "anatase TiO₂ with 1 Sc for Ti and 1 interstitial H in 16 formula units, in the lowest arrangement found, stress-free", "wanted": "its permittivity, soft modes and gap, as a capacitor's dielectric", "series": ["anatase TiO₂ with 1 M for Ti and 1 interstitial H in 16 formula units, in the lowest arrangement found, stress-free: M changes", "anatase TiO₂ with n times 1 Sc for Ti and 1 interstitial H, in the lowest arrangement found, stress-free: the share changes", "anatase TiO₂ with 1 Sc for Ti in 16 formula units, made neutral, in the lowest arrangement found, stress-free: what makes it neutral changes"], "method": "Plane-wave PAW DFT in VASP 6.6.1 (a patched build, r10), at 0 K and without spin, in a neutral periodic cell, Ti₁₅ScHO₃₂. It has a cutoff of 600 eV, mostly the GW potentials, a correction for Pulay stress, and 4 k-points, moved a quarter of a step off Γ. The learned potential PET-MAD relaxed all 12 distinct arrangements of the added and missing atoms. It then searched for distortions from 202 shaken starts, and PBEsol relaxed its lowest 6 minima and went on from the lowest. The arrangements had two searches, of which the second and longer favoured symmetric ones, and replaced the first only if PBEsol put it 3 meV per formula unit lower. Each functional relaxed the atoms and the lattice itself, and went on downhill wherever a vibration at Γ was unstable, alone or with a strain, whose stiffness was taken from the learned potential. So only distortions with this cell's period were tried. Force constants are by central differences: along all 144 directions in PBEsol, and along the soft and polar ones (23 in r²SCAN+rVV10 and 28 in the LDA) in the others, with PBEsol's between the rest. Optical permittivities and Born charges are by perturbation theory, which VASP doesn't have for meta-GGAs. So each permittivity that is labelled r²SCAN+rVV10 has that functional's structure and forces, but PBEsol's optical part and Born charges on that structure. For fields of 1 MV/cm, the atoms are relaxed at fixed strain under the field's forces on their zero-field Born charges, with the symmetry that the field leaves. Gaps are on a finer mesh through Γ. A hybrid's is for the r²SCAN+rVV10 structure, as PBEsol's gap there plus the hybrid's change from it on a coarse mesh. The dielectric-dependent hybrid is PBE0 with its share of exact exchange set to 1 over PBEsol's mean optical permittivity there.", "definitions": "Permittivities are relative and at fixed strain, for one domain with classical ions at 0 K, and have no part from moving walls, hopping defects or carriers. a, b and c are the conventional axes of the ideal anatase structure, as this cell deforms them. Where it shears them, values along a, b and c are along the three perpendicular directions that lie nearest to them. A mean is a third of the trace. A numerical range is for every force constant being 0.1 eV/Å² stiffer or softer, and a permittivity is given as over a value where a direction that carries a dipole is too flat to resolve. The permittivity between two fields is the change in electric displacement over the change in field, each applied to the relaxed cell. An axis's soft mode is the lowest transverse vibration that gives at least a tenth of the ions' permittivity along it, or else the one that gives most. Where several give about a tenth, a slight change in the forces can change which that is. A negative frequency is an imaginary one. A polar distortion is one that allows a polarisation which the ions on their ideal sites wouldn't, and may be only a dopant's off-centring. Shifts are from the nearest ideal sites, less the anions' mean shift. Their polarisation has no part from the electrons, and includes that of the atoms that move around a dopant or vacancy, which isn't ferroelectricity. Space groups hold within 0.012 Å, and coordinations are Hoppe's effective ones. A cell's framework is the bonds of the cations on Ti's sites, up to 1.3 times each one's mean length. The cell counts as its phase while it keeps most of the ideal framework's bonds, gains few others, and keeps roughly its shape, so it may be tilted, distorted, or rebuilt around a dopant.", "known_errors": ["Against measurements, where the first method is judged by marks that were set beforehand. In these checks alone, a cell with any polar distortion counts as having a 1/ε of 0, since none of the measured crystals is ferroelectric.", "1/ε of rutile, anatase, SnO₂ and GeO₂ at room temperature, in r²SCAN+rVV10, PBEsol and the LDA: 7 values are off by a mean 27%, 31% and 21%, or with signs −23%, −31% and −19% (mark 20%). That misses.", "1/ε of rutile, titanates and BaZrO₃ under 50 K, in r²SCAN+rVV10, PBEsol and the LDA: 6 values are off by a mean 32%, 49% and 31%, or with signs −27%, −49% and −2.7% (mark 20%). That misses.", "1/ε between undoped oxides or their axes, in r²SCAN+rVV10, PBEsol and the LDA: 20 changes are off by 23%, 24% and 26% of their mean size (mark 50%); the sign is right in 20, 20 and 20 of 20 (mark 80%). That passes. Scored again afterwards, with each polar cell's own permittivity: 20 changes are off by 24%, 26% and 26% of their mean size; the sign is right in 20, 19 and 20 of 20.", "1/ε with doping or alloying, in rutile, perovskites and MgO, where Al in rutile has only a sign, in r²SCAN+rVV10, PBEsol and the LDA: 7 changes are off by 132%, 122% and 136% of their mean size (mark 50%); the sign is right in 8, 5 and 7 of 10 (mark 80%). That misses. Scored again afterwards, with each polar cell's own permittivity: 7 changes are off by 62%, 72% and 63% of their mean size; the sign is right in 8, 6 and 7 of 10.", "SrTiO₃'s permittivity between ±1 MV/cm at room temperature, from a fit that is probably extrapolated, and which of two directions in rutile a field lowers more, in r²SCAN+rVV10, PBEsol and the LDA: 1 value is off by 39%, 54% and 17%, or with signs 39%, 54% and 17% (mark 30%); the sign is right in 1, 1 and 1 of 1 (mark 100%). That misses.", "Undoped oxides' soft modes at room temperature, in r²SCAN+rVV10, PBEsol and the LDA: 11 values are off by a mean 17%, 27% and 15%, or with signs −14%, −27% and −9% (mark 15%). That misses.", "Undoped oxides' lattice constants at room temperature, in r²SCAN+rVV10, PBEsol and the LDA: 12 values are off by a mean 0.2%, 0.3% and 1.2%, or with signs −0.2%, −0.3% and −1.2% (mark 0.5%). That passes.", "Undoped oxides' optical permittivity, which for the first method is PBEsol's on its structure, in r²SCAN+rVV10, PBEsol and the LDA: 7 values are off by a mean 15%, 16% and 15%, or with signs 15%, 16% and 15% (mark 10%). That misses.", "Undoped oxides' gaps, mostly optical ones, in HSE06, the dielectric-dependent hybrid, r²SCAN+rVV10, PBEsol and the LDA: 18 values are off by a mean 8%, 6%, 29%, 42% and 40%, or with signs −2.6%, 3.0%, −29%, −42% and −40% (mark 10%); 11 changes are off by 38%, 20%, 38%, 48% and 43% of their mean size (mark 50%); the sign is right in 10, 11, 10, 9 and 10 of 11 (mark 80%). That passes.", "A ferroelectric cell's permittivity is that of one frozen domain. So a dopant or strain that makes it more polar can lower it here, and yet raise it at room temperature, by bringing the Curie point nearer. No such permittivity has a check against measurements.", "A finer k-mesh moved a soft mode's force constant by up to 0.1 eV/Å² in rutile, anatase and SrTiO₃, which is about 3% of a permittivity of 100, and 30% of one of 1,000. Equivalent axes can differ by as much. Four cases were repeated whole on finer meshes, which moved their gaps by under 1%.", "In the first 63 repeats in Quantum ESPRESSO, with other potentials, PBEsol's 1/ε differed by a median 3%. Soft crystals differed more: KTaO₃'s permittivity was about 330 here and 2,500 there, and BaO's 109 and 75.", "A doped cell is one arrangement, and not an average over them. So the arrangement, and the cell's shape, can decide the sign of a change, and of a trend with the share.", "The learned potential slightly favours polar forms. Of the first 135 cells that were searched again from another seed, two ended lower, by 1 and 4 meV per formula unit. "], "static_permittivity_along_a_b_c": {"r²SCAN+rVV10": [61.9, 53.4, 25.6], "PBEsol": [70.0, 58.6, 27.2], "LDA": [53.9, 47.7, 25.1]}, "mean_static_permittivity": {"r²SCAN+rVV10": 46.9, "PBEsol": 51.9, "LDA": 42.2}, "optical_permittivity_along_a_b_c": {"PBEsol on the r²SCAN+rVV10 structure": [6.66, 6.46, 6.03], "PBEsol": [6.65, 6.45, 6.03], "LDA": [6.71, 6.5, 6.04]}, "along a (the most polarisable axis in PBEsol)": {"static_permittivity's_numerical_range": {"r²SCAN+rVV10": [60.5, 63.4], "PBEsol": [67.9, 72.4], "LDA": [53.0, 55.0]}, "permittivity_between_fields_of_±1_MV_per_cm": {"r²SCAN+rVV10": 60.0, "PBEsol": 65.8, "LDA": 53.4}, "polarisation_gained_in_each_field_uC_per_cm2": {"r²SCAN+rVV10": [5.21, 5.23], "PBEsol": [5.79, 5.69], "LDA": [4.63, 4.65]}, "energy_stored_in_each_field_J_per_cm3": {"r²SCAN+rVV10": [2.55, 2.58], "PBEsol": [2.8, 2.76], "LDA": [2.3, 2.32]}}, "soft_mode_along_a_b_c_per_cm": {"r²SCAN+rVV10": [257, 247, 322], "PBEsol": [246, 234, 312], "LDA": [171, 250, 331]}, "its_share_of_the_ions'_permittivity": {"r²SCAN+rVV10": [0.38, 0.42, 0.14], "PBEsol": [0.33, 0.44, 0.28], "LDA": [0.11, 0.53, 0.26]}, "the_cell's_lowest_and_highest_optical_vibration_per_cm": {"PBEsol": [63, 3394]}, "gap_eV": {"r²SCAN+rVV10": 2.58, "PBEsol": 2.2, "LDA": 2.18, "HSE06": 3.74, "dielectric-dependent hybrid": 3.61}, "dielectric-dependent_hybrid's_share_of_exact_exchange": 0.157, "space_group": {"r²SCAN+rVV10": "Pm, whose arrangement is itself polar", "PBEsol": "Pm, whose arrangement is itself polar", "LDA": "Pm, barely polar"}, "a_b_c_A": {"r²SCAN+rVV10": [3.785, 3.794, 9.59], "PBEsol": [3.78, 3.789, 9.613], "LDA": [3.75, 3.757, 9.528]}, "angles_deg": {"r²SCAN+rVV10": [90.0, 90.2, 90.0], "PBEsol": [90.0, 90.2, 90.0], "LDA": [90.0, 90.2, 90.0]}, "volume_per_formula_unit_A3": {"r²SCAN+rVV10": 34.43, "PBEsol": 34.42, "LDA": 33.56}, "mean_polar_shift_of_Ti_along_a_b_c_A": {"r²SCAN+rVV10": [0.013, 0.0, -0.005], "PBEsol": [0.013, 0.0, -0.004], "LDA": [0.01, 0.0, -0.004]}, "polarisation_of_the_ions'_shifts_by_formal_charges_uC_per_cm2": {"r²SCAN+rVV10": 1.3, "PBEsol": 1.2, "LDA": 0.7}, "what_explains_them_in_r²SCAN+rVV10": {"by_element": {"Ti": {"mean_bond_A": 1.944, "shortest_bond_A": 1.847, "coordination": 5.9, "largest_shift_A": 0.11, "mean_PBEsol_born_charge_along_a_b_c_e": [6.48, 6.3, 5.61]}, "Sc": {"mean_bond_A": 2.063, "shortest_bond_A": 2.006, "coordination": 5.9, "largest_shift_A": 0.03, "mean_PBEsol_born_charge_along_a_b_c_e": [4.71, 4.07, 4.16]}, "O": {"largest_shift_A": 0.45, "mean_PBEsol_born_charge_along_a_b_c_e": [-3.21, -3.09, -2.77]}, "H": {"mean_bond_A": 0.975, "shortest_bond_A": 0.975, "coordination": 1.0, "largest_shift_A": 0.47, "mean_PBEsol_born_charge_along_a_b_c_e": [0.67, 0.53, 0.41]}}, "framework's_bonds": {"ideal": 96, "lost": 0, "new": 0}, "valence_edge": {"over_the_mean_potential_at_the_oxygen_cores_eV": 122.33, "elements'_shares": {"O": 0.97}}, "conduction_edge": {"over_the_mean_potential_at_the_oxygen_cores_eV": 124.91, "elements'_shares": {"Ti": 0.97}}}, "changes": {"from": "anatase TiO₂, stress-free", "1000 over the mean static permittivity": {"r²SCAN+rVV10": 0.3, "PBEsol": 0.0, "LDA": 1.3, "methods_agree_on_the_sign": "too close to tell"}, "the permittivity between fields of ±1 MV/cm along the most polarisable axis": {"r²SCAN+rVV10": 2.7, "PBEsol": 3.2, "LDA": 0.3, "methods_agree_on_the_sign": "too close to tell"}, "the gap, in eV": {"r²SCAN+rVV10": 0.03, "PBEsol": 0.06, "LDA": 0.07, "HSE06": 0.05, "dielectric-dependent hybrid": 0.11, "methods_agree_on_the_sign": "yes"}}, "r²SCAN+rVV10_structure": {"cell_A": [[7.57, 0.0, -0.012], [0.0, 7.589, 0.0], [-0.015, 0.0, 9.59]], "fractional_positions": {"Ti": "0.0010 0.0000 0.9946; 0.2491 0.2476 0.5003; 0.0025 0.2477 0.2484; 0.2514 0.0000 0.7483; 0.0033 0.5000 0.9995; 0.2491 0.7524 0.5003; 0.0025 0.7523 0.2484; 0.2496 0.5000 0.7457; 0.7520 0.2507 0.5017; 0.5063 0.2392 0.2556; 0.7506 0.0000 0.7464; 0.5019 0.5000 0.9925; 0.7520 0.7493 0.5017; 0.5063 0.7608 0.2556; 0.7552 0.5000 0.7484", "Sc": "0.5034 0.0000 0.9972", "O": "0.9860 0.0000 0.2064; 0.2508 0.2515 0.7053; 0.9997 0.2513 0.4560; 0.2437 0.0000 0.9506; 0.2466 0.0000 0.5399; 0.0019 0.2504 0.0425; 0.2486 0.2363 0.2929; 0.0019 0.0000 0.7838; 0.0214 0.5000 0.2064; 0.2508 0.7485 0.7053; 0.9997 0.7487 0.4560; 0.2519 0.5000 0.9544; 0.2507 0.5000 0.5389; 0.0019 0.7496 0.0425; 0.2486 0.7637 0.2929; 0.0025 0.5000 0.7903; 0.5094 0.0000 0.2202; 0.7529 0.2512 0.7054; 0.5011 0.2480 0.4607; 0.7606 0.0000 0.9471; 0.7542 0.0000 0.5364; 0.5110 0.2642 0.0548; 0.7494 0.2703 0.2914; 0.5016 0.0000 0.7787; 0.4466 0.5000 0.2262; 0.7529 0.7488 0.7054; 0.5011 0.7520 0.4607; 0.7549 0.5000 0.9563; 0.7509 0.5000 0.5432; 0.5110 0.7358 0.0548; 0.7494 0.7297 0.2914; 0.5022 0.5000 0.7928", "H": "0.3181 0.5000 0.2335"}}, "run_times": ["a search with the learned potential PET-MAD (49 atoms): 342 s on 16 vCPUs (AMD EPYC).", "a search with the learned potential PET-MAD (49 atoms): 246 s on 32 vCPUs (Intel Xeon).", "PBEsol relaxation in VASP, 7 runs (49 atoms): 257 to 530 s each on 32 vCPUs (AMD EPYC).", "PBEsol forces on displaced atoms in VASP, 8 runs (49 atoms): 1,647 to 2,156 s each on 32 vCPUs (AMD EPYC, Intel Xeon).", "r²SCAN+rVV10 relaxation in VASP, 2 runs (49 atoms): 1,006 to 1,400 s each on 32 vCPUs (AMD EPYC).", "PBEsol permittivity and Born charges by perturbation theory in VASP, 2 runs (49 atoms): 1,402 to 1,943 s each on 32 vCPUs (AMD EPYC).", "r²SCAN+rVV10 forces on displaced atoms in VASP, 5 runs (49 atoms): 896 to 1,780 s each on 32 vCPUs (AMD EPYC, Intel Xeon).", "r²SCAN+rVV10 relaxation under constant forces in VASP, 3 runs (49 atoms): 560 to 1,438 s each on 32 vCPUs (AMD EPYC, Intel Xeon).", "r²SCAN+rVV10 levels on a fine mesh in VASP (49 atoms): 1,504 s on 32 vCPUs (AMD EPYC).", "PBEsol relaxation under constant forces in VASP, 2 runs (49 atoms): 348 to 356 s each on 32 vCPUs (AMD EPYC).", "PBEsol levels on a fine mesh in VASP, 2 runs (49 atoms): 892 to 1,193 s each on 32 vCPUs (AMD EPYC).", "LDA relaxation in VASP (49 atoms): 486 s on 32 vCPUs (AMD EPYC).", "LDA forces on displaced atoms in VASP, 4 runs (49 atoms): 221 to 1,171 s each on 32 vCPUs (AMD EPYC, Intel Xeon).", "LDA permittivity and Born charges by perturbation theory in VASP (49 atoms): 2,127 s on 32 vCPUs (AMD EPYC).", "LDA relaxation under constant forces in VASP, 2 runs (49 atoms): 220 to 444 s each on 32 vCPUs (AMD EPYC, Intel Xeon).", "LDA levels on a fine mesh in VASP (49 atoms): 769 s on 32 vCPUs (AMD EPYC).", "HSE06 single point in VASP (49 atoms): 1,743 s on 32 vCPUs (AMD EPYC).", "dielectric-dependent hybrid single point in VASP (49 atoms): 1,740 s on 32 vCPUs (Intel Xeon)."]}